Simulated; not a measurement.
{"formula": "Rb2AgAlH6", "space_group": "I4/mmm", "property": "effective masses", "method": {"name": "r²SCAN without spin–orbit coupling or phonons, as the bare bands' conductivity masses, averaged over each edge's carriers at 300 K", "program": "The DFT code and BoltzTraP2 26.3.1", "known_error": "In our tests against HSE06 with spin–orbit coupling, r²SCAN's mean masses were 8% off for the electrons of 12 semiconductors and 13% off for the holes of nine, which were mostly too light."}, "notes": ["A carrier's mass is the harmonic mean over directions.", "The distance to the next band is the least at one k-point, among the states within 0.1 eV of the edge.", "Coordinates of k are in the reciprocal axes of the conventional cell.", "The remaining notes are on the crystal's structure and ground state.", "The gap in r²SCAN is typically 20 to 30% too narrow, by our tests."], "structure": {"cell": {"a": 6.204, "c": 7.378}, "sites": [["Rb", "4d", 0, 0.5, 0.25], ["Ag", "2a", 0, 0, 0], ["Al", "2b", 0, 0, 0.5], ["H", "4e", 0, 0, 0.2391], ["H", "8h", 0.3031, 0.3031, 0]], "relaxed_in": "r²SCAN", "starting_structure": "a calculated one from the Alexandria database"}, "values": {"electron_mass_mₑ": 1.7, "electron_masses_by_direction_mₑ": {"in the ab plane": 1.6, "along c": 1.8}, "electron_density_of_states_mass_mₑ": 3.0, "effective_density_of_conduction_states_at_300_K_per_cm3": 1.3e+20, "conduction_bottom_at": "Γ", "distance_to_the_next_conduction_band_eV": 2.18, "hole_mass_mₑ": 0.49, "hole_masses_by_direction_mₑ": {"in the ab plane": 0.42, "along c": 0.71}, "hole_density_of_states_mass_mₑ": 0.87, "effective_density_of_valence_states_at_300_K_per_cm3": 2e+19, "valence_top_at": "zone-boundary point k = (0.5, 0.5, 0)", "distance_to_the_next_valence_band_eV": 2.79}, "ground_state": {"method": "r²SCAN", "program": "dft", "energy_above_hull_meV_per_atom": 67, "magnetic_order": "none"}, "run_times": {"this_property": ["r²SCAN single point with band energies, 4 runs (10 atoms, 75 k-points): from 4 s (bands at 1 k-point) to 15 s (bands at 151 k-points) on 4 vCPUs (Intel Xeon), summing to 39 s.", "r²SCAN single point with band energies, 3 runs (10 atoms, 75 k-points): from 7 s (bands at 250 k-points) to 8 s (bands at 320 k-points) on 16 vCPUs (Intel Xeon), summing to 22 s.", "BoltzTraP2, band interpolation and Boltzmann transport (10 atoms, 2 bands, 561 irreducible k-points): 16 s on 4 vCPUs (Intel Xeon).", "Together these used 9.5 vCPU-minutes."]}}